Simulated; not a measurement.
{"formula": "Mo3CoB3", "space_group": "Cmcm", "property": "electric field gradients and quadrupole couplings", "method": {"name": "r²SCAN", "program": "dft", "known_error": "In our tests on 74 crystals, 83 quadrupole couplings of various elements lay typically 10% from the measured ones, and within 25% four times in five, though small ones can be far off."}, "notes": ["The gradients are for atoms at rest. Vzz is the tensor's principal value of largest size. A coupling is the size of eQVzz/h, for the isotope's tabulated quadrupole moment Q (Stone, IAEA, INDC(NDS)-0833, 2021). A site's number counts its element's sites in the structure's order."], "caution": "Some of these results are doubtful; see the notes after them.", "structure": {"cell": {"a": 3.152, "b": 8.423, "c": 10.732}, "sites": [["Mo", "4c", 0, 0.0005, 0.25], ["Mo", "8f", 0, 0.2879, 0.107], ["Co", "4a", 0, 0, 0], ["B", "4c", 0, 0.7063, 0.25], ["B", "8f", 0, 0.4147, 0.6027]], "relaxed_in": "r²SCAN", "starting_structure": "a calculated one from the Materials Project"}, "values": {"sites": {"Mo1": {"Vzz_1e21_V_per_m2": -3.12, "asymmetry": 0.63, "isotope": "95Mo", "quadrupole_coupling_size_MHz": 1.66, "highest_NQR_line_MHz": 0.467}, "Mo2": {"Vzz_1e21_V_per_m2": -1.73, "asymmetry": 0.77, "isotope": "95Mo", "quadrupole_coupling_size_MHz": 0.922, "highest_NQR_line_MHz": 0.253}, "Co": {"Vzz_1e21_V_per_m2": 2.94, "asymmetry": 0.53, "isotope": "59Co", "quadrupole_coupling_size_MHz": 29.8, "highest_NQR_line_MHz": 6.2}, "B1": {"Vzz_1e21_V_per_m2": -0.2, "asymmetry": 0.16, "Vzz_axis": "along a", "isotope": "11B", "quadrupole_coupling_size_MHz": 0.192, "highest_NQR_line_MHz": 0.096}, "B2": {"Vzz_1e21_V_per_m2": -0.48, "asymmetry": 0.9, "Vzz_axis": "along a", "isotope": "11B", "quadrupole_coupling_size_MHz": 0.475, "highest_NQR_line_MHz": 0.267}}}, "ground_state": {"method": "r²SCAN", "program": "dft", "energy_above_hull_meV_per_atom": 0, "magnetic_order": "none"}, "notes_on_the_results": {"notes": ["By Löwdin's projections, B1's p orbital along the axis of Vzz holds 0.89 electrons, and the two across it 0.86 each on average; B2's p orbital along the axis of Vzz holds 0.93 electrons, and the two across it 0.87 each on average. These counts move charge from anions to cations, so they compare only between sites with like neighbours, and to about 0.03 electron. So small an imbalance says little about the gradient.", "At Mo1, Mo2 and Co, a coarser mesh of k-points may change the gradient by up to a quarter, or by 0.04 × 10²¹ V/m² where it is small.", "Where the asymmetry is near 1, Vzz's sign and axis say little."]}, "run_times": {"this_property": ["r²SCAN single point with electric field gradients, 2 runs (14 atoms): 7 s (648 k-points) and 15 s (1,280 k-points) on 16 vCPUs (AMD EPYC).", "r²SCAN single point (14 atoms, 648 k-points): 11 s on 16 vCPUs (AMD EPYC).", "Together these used 8.8 vCPU-minutes."]}}